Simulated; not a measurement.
{"formula": "C9H8MgN2O6", "space_group": "Cc", "property": "relaxed structure and formation energy", "method": {"name": "r²SCAN+rVV10", "program": "dft", "known_error": "On molecular and organic crystals with hydrogen in our tests, none with a Hubbard U, it put 14 formation energies 0.1 eV per atom below their measured enthalpies, and made volumes 5% too small, on average. Its competing phases and elements may have used one too. Put on one zero, their energies agreed within 0.13 meV per atom in nine of ten, but about one magnetic run in fifty ended in another state."}, "notes": ["The hull is built from a list of measured and predicted phases of these elements, in the same method. Most of those were relaxed by a learned potential and then loosely by DFT, which in a few left the potential's cell as it was.", "The formation energy leaves out zero-point energy, which matters with so much hydrogen, and in our tests those of compounds rich in N–H bonds lay 0.06 to 0.19 eV per atom below their measured enthalpies.", "An organic compound can lie far above the hull and still keep, since its bonds change only over high barriers.", "The groups are judged by their atoms' distances, and leave out bonds to metals.", "A label such as N1 counts that element's sites, in the structure's order.", "The formation energy is relative to N₂ molecules, H₂ molecules, hcp Mg, graphite and O₂ molecules.", "Our list of phases has no other structure of this formula, so none was compared.", "The gap in r²SCAN+rVV10 is typically 20 to 30% too narrow, by our tests."], "structure": {"cell": {"a": 7.484, "b": 18.715, "c": 7.069, "beta": 97.98}, "sites": [["N", "4a", 0, 0.0646, 0], ["N", "4a", 0.2307, 0.3833, 0.4412], ["H", "4a", 0.0196, 0.0915, 0.5027], ["H", "4a", 0.1366, 0.0635, 0.0307], ["H", "4a", 0.1845, 0.1908, 0.3384], ["H", "4a", 0.2376, 0.2587, 0.2285], ["H", "4a", 0.2458, 0.2007, 0.7341], ["H", "4a", 0.3341, 0.1384, 0.6277], ["H", "4a", 0.4224, 0.0311, 0.8463], ["H", "4a", 0.4727, 0.3223, 0.5066], ["Mg", "4a", 0.0179, 0.3077, 0.4787], ["C", "4a", 0.0521, 0.5046, 0.8759], ["C", "4a", 0.0678, 0.4312, 0.86], ["C", "4a", 0.2087, 0.4562, 0.4254], ["C", "4a", 0.2354, 0.3961, 0.9069], ["C", "4a", 0.2509, 0.3166, 0.8896], ["C", "4a", 0.377, 0.4906, 0.4653], ["C", "4a", 0.3919, 0.4354, 0.9657], ["C", "4a", 0.3944, 0.106, 0.2915], ["C", "4a", 0.4064, 0.3735, 0.4839], ["O", "4a", 0.1583, 0.2419, 0.317], ["O", "4a", 0.1522, 0.285, 0.7545], ["O", "4a", 0.2794, 0.1105, 0.4049], ["O", "4a", 0.3335, 0.1613, 0.7525], ["O", "4a", 0.3631, 0.1263, 0.1203], ["O", "4a", 0.3635, 0.2842, 1.0098]], "relaxed_in": "r²SCAN+rVV10", "before_relaxation": {"source": "a measured one from the Crystallography Open Database", "space_group": "Cc", "cell": {"a": 7.479, "b": 18.958, "c": 7.313, "beta": 99.38}, "sites": [["N", "4a", 0, 0.0613, 0], ["N", "4a", 0.2287, 0.3886, 0.4489], ["H", "4a", 0.0092, 0.0884, 0.4882], ["H", "4a", 0.1161, 0.0577, 0.0248], ["H", "4a", 0.1789, 0.2073, 0.3418], ["H", "4a", 0.2305, 0.2658, 0.2483], ["H", "4a", 0.261, 0.1911, 0.7521], ["H", "4a", 0.3392, 0.1408, 0.6524], ["H", "4a", 0.4391, 0.0206, 0.8591], ["H", "4a", 0.4564, 0.3341, 0.5099], ["Mg", "4a", 0.0184, 0.3107, 0.4798], ["C", "4a", 0.0527, 0.4993, 0.879], ["C", "4a", 0.0706, 0.4274, 0.8593], ["C", "4a", 0.2089, 0.4609, 0.4294], ["C", "4a", 0.2416, 0.3939, 0.8999], ["C", "4a", 0.2585, 0.3148, 0.8796], ["C", "4a", 0.3781, 0.4937, 0.4632], ["C", "4a", 0.3967, 0.4332, 0.9562], ["C", "4a", 0.398, 0.1116, 0.2918], ["C", "4a", 0.4038, 0.3784, 0.4898], ["O", "4a", 0.1577, 0.2498, 0.314], ["O", "4a", 0.1645, 0.2849, 0.7423], ["O", "4a", 0.2918, 0.1207, 0.4035], ["O", "4a", 0.3302, 0.156, 0.7585], ["O", "4a", 0.3616, 0.1285, 0.1234], ["O", "4a", 0.3698, 0.283, 0.999]]}}, "values": {"formation_energy_eV_per_atom": -0.722, "energy_above_hull_meV_per_atom": 147, "cohesive_energy_eV_per_atom": 5.21, "band_gap_eV": 3.71, "gap_is_direct": false, "least_direct_gap_eV": 3.74, "density_g_per_cm3": 1.79, "volume_Å3_per_atom": 9.43, "magnetic_order": "none", "covalent_groups_of_non_metals_per_formula_unit": {"C9H4N2O4": 1, "H2O": 2}, "dimensions_of_bonding": 3, "is_polar": true, "nearest_neighbours_Å": {"H–O": 0.97, "N–H": 1.02, "H–C": 1.08, "C–O": 1.26, "N–C": 1.32, "C–C": 1.38, "Mg–O": 2.05}, "neighbours": {"N1": "1 H at 1.02 Å and 2 C at 1.35 and 1.38 Å (C–N–C 108°)", "N2": "2 C at 1.32 and 1.38 Å (105° apart) and 1 Mg at 2.17 Å", "H1, H7 and H8": "1 C at 1.08 Å", "H2": "1 N at 1.02 Å, facing 1 O at 2.09 Å (N–H···O 144°)", "H3, H5 and H6": "1 O at 0.98 Å, facing 1 O at 1.66 to 1.74 Å (O–H···O 160 to 166°)", "H4": "1 O at 0.97 Å, facing 1 O at 1.98 Å (O–H···O 169°)", "Mg": "5 O at 2.05 to 2.11 Å and 1 N at 2.17 Å [MgO₅N octahedron, angles 81 to 100°]", "C1 and C7": "1 H at 1.08 Å and 2 C at 1.38 to 1.40 Å (C–C–C 117 to 118°)", "C2 and C4": "3 C at 1.38 to 1.50 Å", "C3 and C6": "1 N at 1.38 Å and 2 C at 1.39 to 1.41 Å", "C5 and C8": "2 O at 1.26 to 1.27 Å (123° apart) and 1 C at 1.49 to 1.50 Å", "C9": "1 H at 1.08 Å and 2 N at 1.32 and 1.35 Å (N–C–N 113°)", "O1 and O4": "2 H at 0.97 to 0.98 Å (107° apart) and 1 Mg at 2.05 to 2.06 Å", "O2, O5 and O6": "1 C at 1.26 to 1.27 Å and 1 Mg at 2.05 to 2.11 Å", "O3": "1 C at 1.26 Å"}, "lowest_mixture_of_other_formulas": [{"formula": "(NH4)2CO3·H2O", "space_group": "Pnma", "share_of_atoms": 0.327, "formation_energy_eV_per_atom": -0.855, "structure_is_from": "OQMD"}, {"formula": "C", "share_of_atoms": 0.269}, {"formula": "NH4CH2O2N", "space_group": "Ibam", "share_of_atoms": 0.211, "formation_energy_eV_per_atom": -0.731, "structure_is_from": "the Materials Project"}, {"formula": "MgCO3", "space_group": "R-3c", "share_of_atoms": 0.192, "formation_energy_eV_per_atom": -2.26, "structure_is_from": "the Materials Project"}], "energy_above_that_mixture_meV_per_atom": 147}, "measured": ["Measured at an unlisted temperature: a = 7.479 Å, b = 18.958 Å, c = 7.313 Å and β = 99.38° (Wang et al., Acta Crystallographica E, 2010; COD 2225012). The relaxed volume is 4.2% smaller. In the measured cell, the relaxed fractional coordinates put every atom but H within 0.21 Å of its measured place, and every H within 0.33 Å. A measured place of H is often rough, above all where it was found with X-rays, which hardly see H and put it too near the atom that it is bonded to."], "notes_on_the_results": {"notes": ["DFT reaches this structure both by itself and after a learned potential has taken the relaxation's first steps. No distortion of lower symmetry was looked for, except any that an order of spins or orbitals brings, so the crystal may be unstable against one.", "No moments survive from a start with parallel spins.", "The band gap is indirect, from the zone-boundary point k = (0.5, 0.5, 0) to the zone-boundary point k = (0.5, 0.5, −0.5). The least direct gap lies at the zone-boundary point k = (0.5, 0.5, 0). Here k is in the reciprocal axes of the conventional cell."]}, "run_times": {"relaxation_and_ground_state": ["The learned potential PET-MAD, first guess at the structure, which DFT may not use (52 atoms): 31 s on 4 vCPUs (Intel Xeon).", "r²SCAN+rVV10 single point, 3 runs (52 atoms): from 21 s (20 k-points, spin-polarised) to 28 s (90 k-points) on 16 vCPUs (AMD EPYC), summing to 76 s.", "r²SCAN+rVV10 relaxation, 2 runs (52 atoms): 34 s (20 k-points, 11 steps) and 36 s (16 k-points, 12 steps) on 16 vCPUs (AMD EPYC).", "r²SCAN+rVV10 single point with band energies, 3 runs (52 atoms, 24 k-points): from 16 s (bands at 17 k-points) to 39 s (bands at 61 k-points) on 16 vCPUs (AMD EPYC), summing to 93 s.", "Together these used 66 vCPU-minutes."]}}